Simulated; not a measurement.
{"formula": "Sc4BS3", "space_group": "Cmmm", "property": "optical response and colour of a metal", "method": {"name": "r²SCAN", "program": "dft", "known_error": "In our tests on 21 metals, its reflectance near 633 nm missed the measured one by 4 percentage points in the median, but by 19 to 28 in copper, TiN and AuAl₂, and in an earlier test by 38 in VN."}, "notes": ["The spectrum is that of independent particles, without local fields or spin–orbit coupling. The free electrons' damping isn't calculated, but taken as 0.1 eV. The transitions between bands are smeared by 0.1 eV, and their lifetimes, which would smooth peaks and dips, are left out.", "A reflectance is a flat surface's at normal incidence, and the colour is that of its mirror reflection in daylight. They and ε are means over polarisations. The film is free-standing and has that mean ε, and the sunlight is AM1.5G. The sphere is far smaller than the wavelength, and a value for a range is a mean over photon energy.", "The lowest plasmon is taken as the first energy at which ε₁ rises through zero with an ε₂ under 2, or under 5 if that zero is sharp. The strongest peak of energy loss can lie far higher. Over 8 eV ε₁ often grazes zero, so the plasmon can be many eV wide, and another zero could have counted. Its energy hasn't been tested against measurement."], "structure": {"cell": {"a": 7.364, "b": 10.317, "c": 3.617}, "sites": [["Sc", "4g", 0.2754, 0, 0], ["Sc", "4j", 0, 0.2687, 0.5], ["B", "2c", 0.5, 0, 0.5], ["S", "2d", 0, 0, 0.5], ["S", "4e", 0.25, 0.25, 0]], "relaxed_in": "r²SCAN", "starting_structure": "a calculated one from the Alexandria database"}, "values": {"unscreened_plasma_energy_of_free_electrons_eV": 3.71, "least_unscreened_plasma_energy_over_polarisations_eV": 3.57, "polarisation_of_plasmon_and_onset": "none, as they are those of the mean ε", "lowest_plasmon_eV": 18.92, "interband_onset_eV": null, "reflectance_percent": {"450 nm": 29, "550 nm": 34, "633 nm": 36, "650 nm": 37}, "permittivity_at_633_nm": {"ε1": 2.4, "ε2": 9.0}, "interband_ε2": {"0.5 eV": 5.3, "0.75 eV": 4.7, "1 eV": 7.6, "1.25 eV": 13, "1.5 eV": 13, "2 eV": 8.8, "3 eV": 5.4, "5 eV": 5.8}, "colour_CIELAB": {"L*": 65, "a*": 2, "b*": 8, "C*": 8}, "sunlight_absorbed_by_an_opaque_piece_percent": 60, "daylight_through_a_10_nm_film_percent": 48, "width_of_hyperbolic_range_eV": 0.0, "absorption_of_a_small_sphere_in_water_um2_per_um3": {"400 to 700 nm": 21, "700 to 1350 nm": 9.3}, "mean_interband_ε2_from_800_to_2500_nm": 8.8}, "ground_state": {"method": "r²SCAN", "program": "dft", "energy_above_hull_meV_per_atom": 21, "magnetic_order": "none"}, "notes_on_the_results": {"notes": ["The free electrons' plasma energy is 3.71 eV (3.7 along a, 3.6 along b and 3.8 along c). The mean ε₁ first rises through zero at 0.90 eV, but with an ε₂ of 7.8 that is too damped to count as a plasmon. The lowest zero that is sharp, or has little loss, is the plasmon at 18.92 eV.", "Up to 8 eV, the mean ε₂ of the transitions between bands has local peaks of 13 at 1.4 eV, 7.1 at 4.2 eV and 8.1 at 5.8 eV. It is already over 1 at 0.3 eV, the lowest energy that is looked at, so no onset is given. A clear window, in which it stays under 1 just above the plasmon, is looked for only where the plasmon lies under 5 eV.", "At 633 nm, depending on the polarisation, it reflects 37% along a, 38% along b and 33% along c, a contrast of 5 points.", "Between 0.5 and 5 eV, a small sphere of it in water absorbs with its most prominent peak at 2.92 eV, where its cross-section for each volume is 25 μm² per μm³ and ε is 1.4 + 6.0i for the polarisation that absorbs most. By 5 eV that cross-section has risen further, to 40. The sphere's plasmon needs ε₁ near −3.5 and a small ε₂.", "From 0.79 eV to 1.03 eV, ε₁ is negative for one polarisation and positive for another, and that is the widest of several such stretches. But to count as hyperbolic it has to be larger in size than ε₂ in both, and no such range is 0.05 eV wide. Within that stretch it comes nearest at 0.87 eV, where ε is −3.6 + 5.2i along a, 4.5 + 6.9i along b and −4.3 + 11i along c."]}, "run_times": {"this_property": ["r²SCAN single point with independent-particle optics (8 atoms, 432 k-points, 62 empty bands): 48 min on 4 vCPUs (AMD EPYC)."]}}